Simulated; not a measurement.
{"formula": "Tm2In", "space_group": "P6_3/mmc", "property": "phonon-limited electrical resistivity", "method": {"name": "An attempt at harmonic phonons and their coupling to each spin's electrons by linear response in PBEsol, without spin–orbit coupling", "program": "our DFT code", "known_error": "It leaves out magnons and disorder of the spins, and in our tests it gave 0.24 to 0.79 times the measured resistivities of seven magnets that are ordered at 300 K, and Fe's current a polarisation of 21%, against 77% measured in a film (arXiv:2412.20531), but no crystal in those tests has 4f moments."}, "notes": ["It's in PBEsol since we don't run r²SCAN's linear response on magnets.", "The remaining notes are on the crystal's structure and ground state.", "Tm is calculated as trivalent, with its 4f electrons held in the core, so their moment and levels are left out. Its PAW file is pslibrary's, regenerated with an added f projector that was set by agreement with VASP."], "caution": "The crystal's structure or ground state is in some doubt; see the notes after the results.", "values": {"resistivity_300K_microohm_cm": null}, "structure": {"cell": {"a": 5.282, "c": 6.619}, "sites": [["Tm", "2a", 0, 0, 0], ["Tm", "2c", "1/3", "2/3", 0.25], ["In", "2d", "1/3", "2/3", 0.75]], "relaxed_in": "r²SCAN", "starting_structure": "a measured one from the Crystallography Open Database"}, "ground_state": {"method": "r²SCAN", "program": "our DFT code", "energy_above_hull_meV_per_atom": 0, "magnetic_order_without_4f_moments": "ferromagnetic", "kind_of_order_is_decided_in_this_method": false}, "notes_on_the_results": {"notes": ["No value is given. PBEsol loses its moments, so the response would be of another state than the ground state's. Either state may be the real one.", "The remaining notes are on the crystal's structure and ground state.", "The magnetic order is undecided, since the lowest states are too close to rank with confidence. DFT often gives a metal weak moments, outside its 4f shells, that the real one lacks, so this one's may not be real. In the real crystal, ordered 4f spins can induce such weak moments, and set their order."]}, "run_times": {"this_property": ["Our DFT code, PBEsol single point, 3 runs (6 atoms): from 7 s (800 k-points) to 28 s (800 k-points, spin-polarised) on 4 vCPUs (Intel Xeon), summing to 43 s.", "Our DFT code, PBEsol relaxation (6 atoms, 294 k-points, spin-polarised, 7 steps): 78 s on 4 vCPUs (Intel Xeon).", "Together these used 8.1 vCPU-minutes."]}}